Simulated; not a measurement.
{"formula": "Mg6ZrSn", "space_group": "Amm2", "property": "magnetic ground state among collinear orders", "method": {"name": "r²SCAN", "program": "dft", "known_error": "On metals with no moment on V to Ni or in an f shell in our tests, it told rightly whether a magnet has a net moment or is an antiferromagnet in 4 of 7, gave moments to 7 of 18 that have no magnetic order, and made weak magnets' moments several times too large. Its competing phases and elements may have used any of our builds. Put on one zero, their energies agreed within 0.13 meV per atom in nine of ten, but about one magnetic run in fifty ended in another state."}, "notes": ["The moments are spins alone, and a site's is that within a sphere whose radius is about 0.4 of its atom's shortest bond.", "The values with spin–orbit coupling rest on a further run, with no atom moved and the spins started along c. All the others leave it out."], "caution": "Some of these results are doubtful; see the notes after them.", "structure": {"cell": {"a": 5.119, "b": 6.139, "c": 11.293}, "sites": [["Mg", "2a", 0, 0, -0.003], ["Mg", "2a", 0, 0, 0.5], ["Mg", "4d", 0, 0.2422, 0.2462], ["Mg", "4e", 0.5, 0.2494, 0.5901], ["Zr", "2b", 0.5, 0, 0.3427], ["Sn", "2b", 0.5, 0, 0.8375]], "relaxed_in": "r²SCAN", "starting_structure": "a calculated one from the Alexandria database"}, "values": {"magnetic_order": "antiferromagnetic", "kind_of_order_is_decided_in_this_method": true, "net_moment_μB_per_formula_unit": 0.0, "site_moments_μB": {"Zr": [0.5, -0.5]}, "with_spin_orbit": {"sizes_of_spin_moments_μB": {"Zr": 0.47}}, "without_it_on_the_same_k_points": {"sizes_of_spin_moments_μB": {"Zr": 0.47}}, "list_of_orders": [{"order": "the ground state's order (spins opposed in all of the Zr–Zr pairs at 5.14 Å)", "energy_meV_per_magnetic_atom": -4.2}, {"order": "no moments", "energy_meV_per_magnetic_atom": 0}]}, "ground_state": {"method": "r²SCAN", "program": "dft", "energy_above_hull_meV_per_atom": 115}, "notes_on_the_results": {"notes": ["By their coarse meshes of k-points, the list's energies can be several meV off.", "Learned potentials relaxed some other structures of this formula and put them higher, and DFT didn't calculate them, so one may still be lower.", "Spins are opposed in all of the Zr–Zr pairs at 5.12 Å and in all at 6.14 Å. The spins form alternating (111) layers, 3.7 Å apart. Only some starts reach its moments, and DFT often gives such a metal moments that the real one lacks, so this one's may not be real.", "This is the lowest state found from eight collinear starts. The list's distances and energies, per Zr, are from rougher runs with fewer k-points, on the structure relaxed from parallel spins. With the two compared states relaxed and with the full k-points, this state lies 7.0 meV per Zr below the state without moments.", "In its magnetic order, a distortion strains the crystal by up to 0.3% and shifts atoms by up to 0.02 Å, which is averaged out in the structure that is given."]}}